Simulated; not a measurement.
{"title": "A matched pair for the selective deposition of Mo: MoOCl₄, with butanal as the inhibitor, on W(110) and on SiO₂", "precursor": "MoOCl₄ [tetrachlorooxomolybdenum]", "inhibitor": "butanal", "co-reactant": "H₂ [hydrogen]", "series": ["Selective deposition: each precursor, after butanal, on two surfaces. The first is bare W(110), and the second is amorphous SiO₂ with 4.1 OH per nm²", "Selective deposition: MoOCl₄ [tetrachlorooxomolybdenum], after each inhibitor, on two surfaces. The first is bare W(110), and the second is amorphous SiO₂ with 4.1 OH per nm²"], "method": "Plane-wave PAW DFT, on periodic slabs. Learned potentials quenched any glass and proposed the poses and paths, and r²SCAN+rVV10 refined the lowest, so it gives the structures, bond lengths and charges. The other functionals' energies are single points on those structures, with hybrids only where the slab has a gap. A lower pose or path may exist, and only a few sorts of first reaction were searched. On a layer those were up to three sorts at what is left of the surface, and one attack on the inhibitor.", "known_errors": "Such calculations failed our test of whether they predict a measured selectivity. A kinetic rule, which we fixed beforehand, turned their energies into a call of growth on one surface, on the other, or with no selectivity. It was right for 22 of 50 published cases (44%), where always saying “no selectivity” is right for 25. Of the 25 selective cases it got 6 and had 3 backwards, and it called 9 of the other 25 selective. Where all the functionals agreed it was right for 19 of 38. On 24 further cases it got 11, as does that same guess. This tests the slabs, the energies and that rule together, and says nothing of any one energy's accuracy. The simpler comparisons of rates that are given here weren't tested themselves, and neither they nor the methods' agreement should be read as a forecast of whether or where a film grows. Each surface is one small, ideal patch, which is taken to stay as it is. A rate is that of the most reactive site that was found, however scarce, so a face with few such sites can seem as reactive as one with many. Steps, grain boundaries, dirt, later reactions, the precursor's decomposition in the gas and the growth of nuclei are left out, so a ratio of first steps' rates isn't a film's selectivity. This method's transition states missed our check against measurements: r²SCAN+rVV10 put 18 of 19, mostly of small molecules on silicon and metals, lower against the gas than experiments do, and was off by 0.38 eV on average (76% of their mean size, or 3.7 decades in a rate at 250 °C), and rev-vdW-DF2 by 0.30 eV (59%). A second check judged r²SCAN+rVV10's mean errors by pass marks that we fixed beforehand. Its measurements are mostly of small molecules, and its desorptions mostly of weakly bound ones, near 200 K. The 55 free-energy barriers to desorption from metals were 22% off, mostly too high, which passes, but is no better than guessing one value for all (rev-vdW-DF2 was 30% off, mostly too low, and misses). Without Au and Ag r²SCAN+rVV10's error is 32%, which would miss. The 31 on bare oxides and graphite were 18% off, which passes (rev-vdW-DF2 was 29% off, and misses). The 20 prefactors of desorption were 1.5 decades off, mostly too high, which only just passes, but is no better than guessing one value for all. The 16 free-energy barriers to a first reaction on metals were 26% off, mostly too low, which misses (rev-vdW-DF2 was 26% off, mostly too low, and misses). The 14 free-energy barriers to a layer's decomposition on metals were 51% off, mostly too high, which misses, and is no better than guessing one value for all (rev-vdW-DF2 was 50% off, and misses). The worst was four times too high, in a perfect layer that left its fragments no free site, and 3 more layers gave no value. The 10 chances that a precursor reacts at a collision were 4.2 decades off, too high in 8, which misses, and is no better than guessing one value for all (rev-vdW-DF2 was 4.0 decades off, too high in 8, and misses). About half of those references are our estimates from the dose that saturates a face, whereas the calculation is for its best site. The 12 chances that H₂ or CH₄ reacts at a collision with a metal were 1.6 decades off, too high in 12, which passes (rev-vdW-DF2 was 1.0 decades off, too high in 10, and passes). The 43 full layers' densities were 27% off, which misses. On metals the outcome was right for 42 of 43 molecules that react on heating, and 18 of 27 that leave whole, which misses. Another 5 of its slowest cases hadn't ended. No rate was checked for a precursor of Mo, Ru or Hf, on a native oxide, or for any precursor on a layer. The SiO₂ slab isn't in its lowest form. The values here count from the slab as it was prepared, unless they say otherwise.", "definitions": "Energies are electronic ones, in eV, with no zero-point term. A binding energy, a top and a reaction energy count from the surface and the molecule apart, and are negative where they lie lower. A reaction's top is its highest saddle, or what stands in for one, and its products may lie higher still. Its barrier is that top above the whole molecule's bound state, as it's given. No barrier was searched between that state and the gas or a path's start, so the desorption barrier is taken as the binding's size. A reaction's values are those of the site where its path was followed, and its product may lie lower at another. A table of the fastest reaction's rates takes each method's own fastest at each temperature. But on a layer each reaction's way in from the gas was followed too, and gives the top where it's the harder step. A layer's loss counts from the intact layer, with any co-reactant apart. It's that of one of the better-held molecules, so a weaker one may go sooner, and the last ones later. A method that has no value for it is given r²SCAN+rVV10's in the fates. Those and the uptakes are a freshly dosed layer's, before any co-reactant. A star marks what is bound to the surface, and ·H a molecule or ligand that has taken up a hydrogen.", "rates": {"about": "Rates are by transition-state theory, from each named method's energies on r²SCAN+rVV10's structures, with a value for each temperature. The spread is the range of the methods' logarithms. rev-vdW-DF2 and optB88-vdW are close kin, so their agreement shows little. Gases are ideal, with their translation, rigid rotation, symmetry number and spin. Calculated vibrations are r²SCAN+rVV10's harmonic ones, of the whole molecule and of the surface's light atoms that it engages. A small imaginary one counts as real, and any under 50 cm⁻¹ is raised to that. Vibrations from the clean face are r²SCAN+rVV10's harmonic ones for the same sort of state without the inhibitor, so they leave out any entropy that crowding takes. Estimated vibrations come from a rule of ours, which turns a gas's rigid motions into soft vibrations and is fitted to calculated ones, so their prefactors are only typical ones. On 919 calculated states, most of them outside that fit, it misses the free energy's thermal part by 12% on average (about 13-fold in a rate at 280 °C), and by far more with bulky ligands, so it's shifted to match a like calculated state where there is one. Every site is taken to cover 0.2 nm², to match the calculated one, to ignore its neighbours and to trap each molecule that strikes it while it's empty. Desorption follows from that by detailed balance. “At once” marks a constant over kT/h, about 10¹³ s⁻¹, where this theory fails and no spread is given. A reaction's rate is how fast an unreacted site is converted for good, if that were its only reaction. A product can fall back until its by-product leaves, or until a further step uses it up, which is assumed to take a second. Only the time that a site spends unreacted is counted, so a rate can exceed that step's. A layer's group that leaves as a molecule counts as lost only once it's in the gas. An H atom that splits off an arriving molecule on a metal is assumed not to return. The rate includes the wait for a molecule, so it can't exceed the collisions, and methods that all reach that limit may still differ on the barrier. Tunnelling, other conformers and a weakly bound molecule's free gliding are left out, so the spread isn't the whole error. These are single steps on an ideal face, and not rates of growth.", "celsius": [250, 400, 550], "pressures_Pa": {"precursor": 10, "inhibitor": 100, "co-reactant": 100}}, "surfaces": {"W(110)": {"is": "bare W(110)", "work_function_eV": {"r²SCAN+rVV10": 4.99}}, "SiO₂": {"is": "amorphous SiO₂ with 4.1 OH per nm²", "note": "This is one patch of 1.5 nm² of one glass, whose sites differ from each other and from other patches'. It has strained small rings, and hollows about 5 Å deep.", "slab's_band_edges_from_the_vacuum_eV": {"r²SCAN+rVV10": {"highest_filled": -8.15, "lowest_empty": -1.93}, "HSE06-D3(BJ)": {"highest_filled": -9.09, "lowest_empty": -1.75}}}}, "precursor_on_the_clean_surfaces": {"W(110)": {"cell": "1.13 nm², 64 atoms before the gas, 3×3 k-points and 540 eV", "whole_molecule": "No adsorbed state in which it stays whole is given.", "fastest_reaction_by_r²SCAN+rVV10_at_400_C": {"equation": "MoOCl₄ → MoOCl₃* + Cl*", "doubts": ["Some of these results are doubtful; see the notes after them."], "sort": "scission of its Mo–Cl bond", "bader_charge_of_the_gas's_atoms_at_its_end_e": -2.04, "reaction_energy_eV": {"r²SCAN+rVV10": -7.3, "rev-vdW-DF2": -6.63, "optB88-vdW": -6.55, "spread": "0.75 eV (10%)"}, "vibrations": "calculated", "notes_on_the_results": {"doubts": ["No barrier was found on the path to its product, so its rate is an upper limit.", "Its reaction energy is that of a lower form of the product, to which no way was calculated."]}}, "other_reactions": [{"equation": "MoOCl₄ → MoCl₂* + O* + Cl* + Cl*, in which further bonds part too", "doubts": ["Some of these results are doubtful; see the notes after them."], "r²SCAN+rVV10": {"reaction_energy_eV": -8.72}, "notes_on_the_results": {"doubts": ["No path was found.", "Bonds other than its own changed too, and the energies include that.", "Its reaction energy is that of a lower form of the product, to which no way was calculated."]}}], "notes_on_the_results": {"doubts": ["No bound state of the whole molecule was found, as the poses that DFT relaxed reacted."]}}, "SiO₂": {"cell": "1.45 nm², 101 atoms before the gas, 1×1 k-points and 540 eV", "whole_molecule": {"held_by": "1 bond between its Mo and the face's O and 1 hydrogen bond between its Cl and the face's H", "shortest_distances_Å": {"its Mo to the face's O": 2.42, "its Cl to the face's H": 2.36}, "its_most_stretched_bond": "Mo–Cl, by 4%", "bader_charge_of_the_bound_molecule_e": -0.02, "binding_energy_eV": {"r²SCAN+rVV10": -0.96, "rev-vdW-DF2": -0.78, "optB88-vdW": -0.95, "HSE06-D3(BJ)": -0.97, "ωB97M-V": -0.99, "spread": "0.21 eV (22%)"}, "vibrations": "calculated", "desorption": {"log10_prefactor_per_second_at_400_C": 17.2, "log10_rate_constant_per_second": {"r²SCAN+rVV10": [9.2, 11.0, 12.1], "rev-vdW-DF2": [10.9, 12.3, 13.2], "optB88-vdW": [9.3, 11.0, 12.1], "HSE06-D3(BJ)": [9.0, 10.9, 12.0], "ωB97M-V": [8.9, 10.7, 11.9], "spread": [2.0, 1.6, 1.3]}}}, "fastest_reaction_by_r²SCAN+rVV10_at_400_C": {"equation": "O–H* + MoOCl₄ → O–MoOCl₃* + HCl", "doubts": ["Some of these results are doubtful; see the notes after them."], "sort": "exchange of its Cl with the face's O–H", "lengths_at_its_top_Å": {"O–Mo, forming": 3.18}, "reaction_energy_with_the_by_product_in_the_gas_eV": {"r²SCAN+rVV10": 0.03, "rev-vdW-DF2": 0.08, "optB88-vdW": -0.03, "HSE06-D3(BJ)": -0.04, "ωB97M-V": -0.06, "spread": "0.14 eV"}, "the_same_with_the_product_settled_to_a_lower_form_which_the_rates_do_not_use_eV": {"r²SCAN+rVV10": -0.5, "rev-vdW-DF2": -0.35, "optB88-vdW": -0.5, "HSE06-D3(BJ)": -0.54, "ωB97M-V": -0.63, "spread": "0.28 eV (56%)"}, "desorption_barrier_of_the_by_product_eV": {"r²SCAN+rVV10": 0.5, "rev-vdW-DF2": 0.4, "optB88-vdW": 0.44, "HSE06-D3(BJ)": 0.42, "ωB97M-V": 0.36, "spread": "0.14 eV (28%)"}, "vibrations": "calculated", "log10_prefactor_per_second_at_400_C": 13.0, "notes_on_the_results": {"doubts": ["Its top is that of an earlier step, on the one way that DFT traced back from its path's start, and another way might be lower."]}}, "other_reactions": [{"equation": "O–H* + MoOCl₄ → O–MoCl₄(OH)*", "doubts": ["Some of these results are doubtful; see the notes after them."], "r²SCAN+rVV10": {"reaction_energy_eV": -0.13}, "notes_on_the_results": {"doubts": ["At 400 °C its product mostly falls back.", "Its product is only a shoulder just past the saddle, and no settled form of it was found."]}}]}}, "inhibitor_on_the_clean_surfaces": {"W(110)": {"cell": "1.13 nm², 64 atoms before the gas, 3×3 k-points and 540 eV", "whole_molecule": {"held_by": "2 bonds between its O and the face's W and 4 bonds between its C and the face's W", "shortest_distances_Å": {"its O to the face's W": 2.07, "its C to the face's W": 2.24}, "its_most_stretched_bond": "C–O, by 20%", "bader_charge_of_the_bound_molecule_e": -1.05, "binding_energy_eV": {"r²SCAN+rVV10": -2.76, "rev-vdW-DF2": -2.35, "optB88-vdW": -2.26, "spread": "0.50 eV (18%)"}, "vibrations": "calculated", "desorption": {"log10_prefactor_per_second_at_400_C": 18.5, "log10_rate_constant_per_second": {"r²SCAN+rVV10": [-7.7, -1.8, 1.9], "rev-vdW-DF2": [-3.8, 1.2, 4.3], "optB88-vdW": [-2.9, 1.9, 4.9], "spread": [4.8, 3.7, 3.0]}}}, "fastest_reaction_by_r²SCAN+rVV10_at_400_C": {"equation": "butanal → C₄H₇O* + H*, by C–H scission", "doubts": ["Some of these results are doubtful; see the notes after them."], "sort": "scission of one of its C–H bonds", "lengths_at_its_top_Å": {"C–H, parting": 1.56}, "bader_charge_of_the_gas's_atoms_at_its_end_e": -1.64, "vibrations": "calculated", "log10_prefactor_per_second_at_400_C": 13.3, "notes_on_the_results": {"doubts": ["By r²SCAN+rVV10 at 400 °C its H could return within a second, so its rate holds only if that H is carried off.", "Its reaction energy is that of a lower form of the product, to which no way was calculated."]}}}, "SiO₂": {"cell": "1.45 nm², 101 atoms before the gas, 1×1 k-points and 540 eV", "whole_molecule": {"held_by": "2 hydrogen bonds between its O and the face's H", "shortest_distances_Å": {"its O to the face's H": 1.8}, "bader_charge_of_the_bound_molecule_e": 0.05, "binding_energy_eV": {"r²SCAN+rVV10": -1.19, "rev-vdW-DF2": -1.14, "optB88-vdW": -1.36, "HSE06-D3(BJ)": -1.23, "ωB97M-V": -1.19, "spread": "0.22 eV (18%)"}, "vibrations": "calculated", "desorption": {"log10_prefactor_per_second_at_400_C": 17.8, "log10_rate_constant_per_second": {"r²SCAN+rVV10": [7.6, 9.9, 11.3], "rev-vdW-DF2": [8.1, 10.2, 11.6], "optB88-vdW": [5.9, 8.6, 10.2], "HSE06-D3(BJ)": [7.2, 9.5, 11.0], "ωB97M-V": [7.6, 9.9, 11.3], "spread": [2.2, 1.6, 1.4]}}}, "fastest_reaction_by_r²SCAN+rVV10_at_400_C": {"equation": "butanal → C₄H₈O*, with new covalent bonds", "sort": "a reaction in which the face's O–Si bond parts", "lengths_at_its_top_Å": {"O–Si, parting": 1.91, "C–O, forming": 1.87, "O–Si, forming": 1.84}, "bader_charge_of_the_gas's_atoms_at_its_end_e": -0.22, "vibrations": "calculated and estimated", "log10_prefactor_per_second_at_400_C": 12.0}, "other_reactions": [{"equation": "O–H* + butanal → O–(butanal·H)*", "notes_on_the_results": {"doubts": ["At 400 °C its product mostly falls back."]}}]}}, "inhibitor_layers": {"W(110)": {"form": "a layer of C₄H₇O from butanal, held by O–W and C–W bonds (butanal → C₄H₇O* + ½ H₂)", "height_Å": 5.2, "bonds_to_the_face": {"C–W": {"mean_Å": 2.38}, "O–W": {"for_each_molecule": 1.5, "mean_Å": 2.09}}, "share_of_the_face_hidden_from_above": 0.92, "widest_opening_from_above_Å": 1.2, "widest_opening_with_one_missing_Å": 2.7, "energy_of_adding_the_first_eV": {"r²SCAN+rVV10": -2.32, "rev-vdW-DF2": -2.05, "optB88-vdW": -1.98, "spread": "0.34 eV (15%)"}, "loss_by_H₂": {"equation": "C₄H₇O* + H₂ → butanal + H*", "doubts": ["Some of these results are doubtful; see the notes after them."], "reaction_energy_with_the_by_product_in_the_gas_eV": {"r²SCAN+rVV10": 1.38, "rev-vdW-DF2": 1.34, "optB88-vdW": 1.43, "spread": "0.09 eV (7%)"}, "the_same_with_the_product_settled_to_a_lower_form_which_the_rates_do_not_use_eV": {"r²SCAN+rVV10": 1.15, "rev-vdW-DF2": 1.12, "optB88-vdW": 1.2, "spread": "0.08 eV (7%)"}, "vibrations": "calculated", "log10_rate_per_molecule_per_second": {"r²SCAN+rVV10": [-7.3, -4.6, -3.0], "rev-vdW-DF2": [-7.4, -4.8, -3.1], "optB88-vdW": [-7.3, -4.8, -3.1], "spread": [0.1, 0.2, 0.1]}, "notes_on_the_results": {"doubts": ["Its saddle is very loose, or another motion's.", "The layer is crowded, in that its weakest molecule gains 0.4 eV less than a lone one in r²SCAN+rVV10. Any one molecule's loss can relieve that, so a fast loss may only thin the layer."]}}}, "SiO₂": {"no_layer": "No layer was built, since by r²SCAN+rVV10 the whole molecule leaves within a second even at 100 °C, and no reaction that was found would leave a lasting product within an hour at 1 kPa and up to 400 °C."}}, "precursor_on_a_full_layer": {"W(110)": {"cell": "1.48 nm², with 156 atoms in the slab and its layer, 2×2 k-points and a cutoff of 540 eV", "doubts": ["Some of these results are doubtful; see the notes after them."], "not_searched": ["The clean face's reaction MoOCl₄ → MoCl₂* + O* + Cl* + Cl*, in which further bonds part too wasn't searched here."], "whole_molecule": {"held_by": "the charge that it has traded with the surface, with no bond or hydrogen bond, going by distances", "shortest_distances_Å": {"its Cl to an inhibitor's H": 2.72}, "height_of_its_Mo_above_the_undisturbed_layer's_highest_heavy_atom_Å": 1.0, "bader_charge_of_the_bound_molecule_e": -0.73, "binding_energy_eV": {"r²SCAN+rVV10": -1.36, "rev-vdW-DF2": -1.06, "optB88-vdW": -1.33, "spread": "0.30 eV (22%)"}, "vibrations": "estimated", "desorption": {"log10_prefactor_per_second_at_400_C": 16.6, "log10_rate_constant_per_second": {"r²SCAN+rVV10": [4.8, 7.5, 9.1], "rev-vdW-DF2": [7.7, 9.7, 10.9], "optB88-vdW": [5.1, 7.7, 9.3], "spread": [2.9, 2.2, 1.8]}}}, "notes_on_the_results": {"doubts": ["The whole precursor also has a lower state between the inhibitors. In r²SCAN+rVV10 it lies at -1.40 eV from the gas, and a held structure on that way in at -1.30. The rates don't wait in it, and so may be too high where it's cool.", "The bound precursor is partly or wholly an ion, with no bond to the face or the layer. Such ions repel, so this binding holds only for about one to a cell, and doesn't show that they would fill the sites. No hybrid checked that transfer of charge, which semilocal functionals tend to overstate."]}}}, "precursor_on_a_layer_with_one_molecule_missing": {"W(110)": {"cell": "1.48 nm², with 144 atoms in the slab and its layer, 2×2 k-points and a cutoff of 540 eV", "not_searched": ["No further reaction was searched, since in the learned potential the precursor reacts freely with the face itself."], "whole_molecule": {"held_by": "bonding of its O to the face's W, bonding of its Cl to the face's W and bonding of its Mo to an inhibitor's O", "shortest_distances_Å": {"its Mo to an inhibitor's O": 2.43, "its Cl to the face's W": 2.43, "its O to the face's W": 1.93}, "height_of_its_Mo_above_the_undisturbed_layer's_highest_heavy_atom_Å": -1.2, "bader_charge_of_the_bound_molecule_e": -1.28, "binding_energy_eV": {"r²SCAN+rVV10": -3.96, "rev-vdW-DF2": -3.23, "optB88-vdW": -3.56, "spread": "0.73 eV (18%)"}, "vibrations": "estimated", "desorption": {"log10_prefactor_per_second_at_400_C": 18.0, "log10_rate_constant_per_second": {"r²SCAN+rVV10": [-19.0, -10.7, -5.5], "rev-vdW-DF2": [-11.9, -5.2, -1.0], "optB88-vdW": [-15.1, -7.7, -3.0], "spread": [7.1, 5.5, 4.5]}}}}}, "comparison": {"about": "These are calculated steps on ideal slabs, and no forecast of whether or where a film grows, even where the methods agree. A rule that we built on such steps called 22 of 50 published cases of selective deposition rightly (44%), where always saying “no selectivity” gets 25. What follows comes from the same states as the rates above. The precursor's uptake is how often an empty site gains it for at least a second. Where the bound molecule stays that long, every collision is assumed to count, less any that a calculated saddle before that state turns back. Otherwise it's the collisions times the chance of its likeliest reaction that leaves its central atom there. It has a range where a product can fall back or carry that atom off, or where the whole molecule, if it ignored its neighbours, would fill most sites but leaves within a second, as the further step that uses that state up takes a second or no time. Where r²SCAN+rVV10 has a by-product leave within that second, its calculated exit is the further step, and gives no range. By our own criterion the inhibitor stays where a lone molecule takes the layer's form within 100 s at 100 Pa, and then can't return to the gas within a second. A form that loses an H to a metal, or an acidic one to a bare metallic nitride's N or a metal's adsorbed O (whose hop to the metal is assumed), stays instead unless it's over 0.2 eV uphill in free energy, with that H adsorbed or gone as H₂ at 0.1 Pa, and always where we lack the H's energy. The layer is then taken to be complete, unless heat removes one of its molecules, or takes one over the top of a scission on a metal (other than a β hydrogen's), within a second, which may only thin it, and the precursor then has no rate. Nor has it where a form that wouldn't last crosses such a top, or loses one of two fragments other than H, sooner than it returns to the gas. Otherwise, where no form stays the surface is taken to be clean, though a few molecules may still break there, and where only another form does, whose layer wasn't calculated, the precursor has no rate. A layer is full by our own cut-off on what a further molecule gains, and a missing molecule's site is as it was before the inhibitor came. Further bonds, cross-links and reactions of a molecule's leftover ligands are left out, and only a few sorts of loss were searched. A form that has given off a by-product is assumed not to return, though on a hydroxylated oxide it might, by taking a neighbouring OH's proton.", "the_inhibitor's_fate": {"W(110)": {"note": "These leave out its decomposition, which has no calculated rate.", "r²SCAN+rVV10": ["stays unless it decomposes", "stays unless it decomposes", "stays unless it decomposes"], "rev-vdW-DF2": ["stays unless it decomposes", "stays unless it decomposes", "stays unless it decomposes"], "optB88-vdW": ["stays unless it decomposes", "stays unless it decomposes", "stays unless it decomposes"]}, "SiO₂": {"r²SCAN+rVV10": ["reacts too slowly to stay", "reacts too slowly to stay", "reacts too slowly to stay"], "rev-vdW-DF2": ["reacts too slowly to stay", "reacts too slowly to stay", "doesn't stay"], "optB88-vdW": ["reacts too slowly to stay", "reacts too slowly to stay", "doesn't stay"], "HSE06-D3(BJ)": ["reacts too slowly to stay", "reacts too slowly to stay", "reacts too slowly to stay"], "ωB97M-V": ["reacts too slowly to stay", "reacts too slowly to stay", "reacts too slowly to stay"]}}, "log10_of_the_precursor's_uptake_on_W(110)_over_that_on_SiO₂": {"without the inhibitor": {"r²SCAN+rVV10": [2.7, 3.1, 3.3], "rev-vdW-DF2": [3.6, 3.8, 3.8], "optB88-vdW": [2.4, 2.8, 3.0], "spread": [1.2, 1.0, 0.8]}}, "at_400_C": {"the inhibitor": "By r²SCAN+rVV10, on W(110) the inhibitor stays unless it decomposes, and on SiO₂ it reacts too slowly to stay. On W(110) no rate is given for the layer's loss by heat.", "without the inhibitor": "By r²SCAN+rVV10, on W(110) the precursor is taken up by reacting (MoOCl₄ → MoOCl₃* + Cl*), at about 10^4 s⁻¹. On W(110) DFT didn't search for a barrier on the way to that path's start, so the rate may be too high. On SiO₂ the precursor is taken up by reacting (O–H* + MoOCl₄ → O–MoOCl₃* + HCl), at about 10^1 s⁻¹. On SiO₂ that reaction may have an easier way than the one that is given, so the rate may be too low. Its calculated uptake is at least tenfold faster on W(110) by all 3 methods. It's over 1 s⁻¹ on both by all 3 methods."}}}